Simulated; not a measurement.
{"formula": "Ba2Sr5B4S13", "space_group": "C2/c", "property": "band gap under pressure", "method": {"name": "r²SCAN, from cells of slightly less and more volume with the shape and atoms relaxed, at 0 K", "program": "dft", "known_error": "In our tests of r²SCAN on nine mostly stiff crystals without moments, the gap's dE/d ln V was on average 1.0 eV from the measured one and its dE/dP 7 meV per GPa, though a soft crystal's error per GPa can be many times that."}, "notes": ["The remaining notes are on the crystal's structure and ground state.", "The gap in r²SCAN is typically 20 to 30% too narrow, by our tests."], "values": {"gap_slope_with_pressure_meV_per_GPa": -54.9, "gap_slope_with_log_volume_eV": 2.09, "least_direct_gap_slope_with_log_volume_eV": 1.97, "hydrostatic_bulk_modulus_GPa": 38.1}, "structure": {"cell": {"a": 9.906, "b": 23.454, "c": 9.888, "beta": 90.11}, "sites": [["Ba", "4e", 0, 0.0089, 0.25], ["Ba", "4e", 0, 0.3297, 0.25], ["Sr", "4e", 0, 0.5018, 0.25], ["Sr", "8f", 0.1071, 0.1715, 0.9754], ["Sr", "8f", 0.2259, 0.3273, 0.6432], ["B", "8f", 0.0981, 0.3831, 0.9275], ["B", "8f", 0.1785, 0.1151, 0.6508], ["S", "4e", 0, 0.1997, 0.25], ["S", "8f", 0.0494, 0.4186, 0.5058], ["S", "8f", 0.0947, 0.0777, 0.5141], ["S", "8f", 0.1023, 0.3044, 0.9321], ["S", "8f", 0.1811, 0.194, 0.6486], ["S", "8f", 0.2333, 0.4213, 0.8442], ["S", "8f", 0.2471, 0.0799, 0.7983]], "relaxed_in": "r²SCAN", "starting_structure": "a calculated one from the Materials Project"}, "ground_state": {"method": "r²SCAN", "program": "dft", "energy_above_hull_meV_per_atom": 0, "band_gap_eV": 2.87, "magnetic_order": "none"}, "notes_on_the_results": {"notes": ["With 2% less and more volume (steps of 0.02 in ln V), and the shape and atoms relaxed, the pressure changes by +0.80 and −0.72 GPa, which is a bulk modulus of 38.1 GPa. Each 1% of volume changes a by 0.33%, b by 0.35% and c by 0.32%, and the angles too.", "The r²SCAN gap changes by −43 meV when squeezed and by +40 meV when stretched, so dE/d ln V is 2.09 eV and dE/dP is −54.9 meV per GPa.", "The least direct gap changes by −40 meV when squeezed and by +39 meV when stretched, so its dE/d ln V is 1.97 eV and its dE/dP is −51.7 meV per GPa."]}, "run_times": {"this_property": ["r²SCAN relaxation in a fixed cell, 9 runs (48 atoms, 32 k-points): from 28 s (4 steps) to 5.6 min (6 steps) on 16 vCPUs, summing to 14 min.", "r²SCAN single point with band energies, 3 runs (48 atoms, 12 k-points): from 32 s (bands at 18 k-points) to 92 s (bands at 49 k-points) on 16 vCPUs (Intel Xeon), summing to 3.6 min.", "Together these used 4.7 vCPU-hours."]}}